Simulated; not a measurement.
{"property": "binding of a point defect to a dislocation", "host": "AlAs", "host_structure": "zinc-blende", "dislocation": "30° Shockley partial", "burgers_vector": "1/6⟨112⟩, 2.32 Å long", "line": "⟨110⟩", "glide_plane": "{111}", "core": "Al core", "form": "glide set, with its core atoms paired along the line", "defect": "Bi in place of As", "series": ["Substitutes for As, and its vacancy, at the 30° Shockley partial (Al core) in AlAs, by defect", "Bi in place of As at the dislocations of AlAs, by dislocation"], "definition": "The defect's energy in the perfect crystal less that at its best place found at the core, each over the same cell without it, so that a positive value means attraction. The defect is defined by the atoms added and removed, and may take any shape. The main value has the Fermi level at the middle of each method's own gap, and on each side the charge that HSE06 makes stable there, among those found. The cores' own bands keep their filling.", "cell": "A periodic cell of 576 atoms, 16.1 Å long along the line, has two straight dislocations of opposite sign, joined by a ribbon of intrinsic stacking fault. Each lies 19 Å from the nearest other, and the cell was strained to cancel its mean stress, except along the line. The two cores are chemically unlike, and can carry opposite charges, which shifts each one's electrostatic potential. One dislocation takes the defect.", "method": "Plane-wave PAW DFT in our DFT code, at 0 K, with no vibrations or spin–orbit coupling. Every run has a cutoff of 330 eV (the middle of its fade, and below the program's default for many elements), with our DFT code's larger frozen core for As, and Gaussian smearing of 0.01 eV. r²SCAN relaxed the structures, at its own lattice. The values in HSE06 and a dielectric-dependent r²SCAN hybrid (12.1% exact exchange, which is 1/ε∞ in r²SCAN) are single points on those. Each supercell's energy follows our DFT code's search for lower electronic states, magnetic ones included. The reference is a perfect supercell of 576 atoms with the same length along the line. Forces are under 0.02 eV/Å, at the k-point (¼, ¼, ¼). Charged cells have Kumagai and Oba's correction, with r²SCAN's static permittivity (a mean of 10.3), and the two cells are aligned by the potential at the atoms farthest from the cores. A charge counts only where our own test finds its carriers bound to the defect, and not spread through the cell or along a core. A carrier that only a hybrid's own relaxation would trap is missed.", "search": "At the core the learned potential PET-MAD made 68 relaxations, from unlike sites and from random leaps. At each charge of the main search another learned potential relaxed 48 starts. DFT relaxed 23 structures: the lowest of those and some sites picked for their strain or bonding, and at other charges its own lowest and some with a bond opened. The perfect crystal was searched likewise, with 3 in DFT.", "known_errors": "This kind of calculation missed its small check against measurements. In Si, r²SCAN binds neutral O 44% and neutral B 90% more strongly than measured, and neutral Au 53% more weakly, though measurements average over sites. A weaker check of sites, mostly against images of nitride alloys, passed with 9 of 10: in eight cases in GaN, AlN and diamond (four from one experiment) r²SCAN puts the solute on the observed side of the core, as its size alone would, and in GaN it picks the dislocation that gathers more Al, but not the one that gathers more Mg. Binding energies in other hosts, and the charge levels, are unchecked. In 15 repeats, a cell with 1.8 times the atoms changed r²SCAN's binding by 0.025 eV (3%) on average, and by up to 0.08 eV (20%) for a charged dopant in GaAs. In 5, a longer line changed it by 0.016 eV (1%) on average. In 29 random cases, two searches from different seeds, one twice as wide and neither with exchanges of atoms, gave main values within 0.05 eV in 25. For a vacancy and an interstitial in SiC they differed by 0.6 and 0.7 eV (19 and 66%). In 6 cases the energy at some charge differed by over 0.1 eV, so the other charges and the levels are less sure. On 67 bindings in 14 semiconductors, r²SCAN in VASP differed by 0.024 eV (2%) on average, and at most by 0.18 eV (43%), for Cu in InP. That leaves out five in which VASP ended in another spin state, and those in which it gave no value. In 58 tests of r²SCAN, PBEsol and RPBE on small cells, these settings gave forces within 0.5% of those at 600 eV with the default cores.", "charge": {"at_the_core": 0, "in_the_perfect_crystal": 0}, "binding_energy_eV": {"r²SCAN": 0.36, "HSE06": 0.34, "dielectric-dependent r²SCAN hybrid": 0.36}, "by_charge": {"+3": {"r²SCAN at the core": "5 Al at 2.68–3.21 Å, 1.0 μB, but not stable while the clean core is neutral, so the core itself may hold these carriers", "r²SCAN in the perfect crystal": "not calculated"}, "+2": {"r²SCAN at the core": "5 Al at 2.71–3.14 Å, 0.0 μB", "r²SCAN in the perfect crystal": "leaves holes in a band"}, "+1": {"r²SCAN at the core": "4 Al at 2.64–2.73 Å, 1.0 μB", "r²SCAN in the perfect crystal": "not calculated"}, "0": {"r²SCAN at the core": "4 Al at 2.65–2.74 Å, 0.0 μB", "r²SCAN in the perfect crystal": "4 Al at 2.65 Å, 0.0 μB", "binding_eV": {"r²SCAN": 0.36, "HSE06": 0.34}}, "−2": {"r²SCAN at the core": "changes the other dislocation's bonds, probably by passing carriers to it", "r²SCAN in the perfect crystal": "leaves electrons in a band"}}, "charge_levels": {"about": "Transitions between the charges that count, in eV above the perfect crystal's valence edge, so with no shallow, hydrogen-like ones. HSE06 has only the charges that r²SCAN makes stable, or nearly so, in or near its gap, at the core or in the crystal. The core's are given only within the window in which the clean core stays neutral, as judged by the clean array's bands and by opening a bond to trap two carriers.", "r²SCAN": {"crystal's_gap": 1.81, "in_the_perfect_crystal": "none found", "window": [0.69, 1.4], "at_the_core": {"+2/0": 0.72}, "binding_eV_with_the_Fermi_level_at_the_window's_ends": [0.36]}, "HSE06": {"crystal's_gap": 2.09, "in_the_perfect_crystal": "none found", "window": [0.86, 1.83], "at_the_core": {"+2/0": 0.91}, "binding_eV_with_the_Fermi_level_at_the_window's_ends": [0.34]}}, "by_place": {"about": "r²SCAN's binding at each unlike place that it relaxed, with the charge 0 there and in the perfect crystal. It leaves out 2 where the defect didn't hold that charge or the other dislocation changed, which may be lower.", "columns": ["x from the core's middle (Å)", "y", "the clean site's volume (% over the crystal's)", "nearest atoms", "binding (eV)"], "rows": [[-0.4, -3.6, 4.3, "4 Al at 2.65–2.74 Å", 0.36], [-0.4, -3.6, 5.1, "4 Al at 2.64–2.73 Å", 0.33], [2.0, -0.4, 8.7, "4 Al at 2.66–2.72 Å", 0.26], [8.8, -10.4, 0.0, "4 Al at 2.65 Å", 0.01, "between the dislocations"], [2.2, -0.5, 0.3, "4 Al at 2.65–2.67 Å", -0.01], [-1.0, 6.2, -2.2, "4 Al at 2.62–2.64 Å", -0.17]]}, "structures_in_r²SCAN": {"about": "Of the main states. Atoms are given in Å from the guest, with z along the line, and at the core y normal to {111}. The crystal's nearest neighbours are 2.46 Å apart. A Löwdin charge depends on its basis, and suits only a comparison of the two places.", "clean_core": {"period_ang": 8.03, "in_8.03_ang_of_line": {"rings_of_3_4_5_or_7_atoms": {"5": 3}, "atoms_without_their_four_usual_neighbours": {"Al bonded to 1 Al and 3 As": 2}}, "shortest_and_longest_bonds_ang": {"Al–As": [2.41, 2.56], "Al–Al": [2.59, 2.59]}, "least_and_greatest_bond_angle_deg": [87, 128]}, "at_the_core": {"ang_from_the_core's_middle": 3.7, "side": "away from the extra half-plane (stretched)", "clean_site's_Voronoi_volume_percent_over_the_crystal's": 4.3, "clean_site's_neighbours": {"Al": 4}, "nearest_atoms": "4 Al at 2.65–2.74 Å", "ang_off_its_site": 0.06, "host_atoms_that_moved_over_0.3_bonds": 0, "Lowdin_charge_e": -0.1, "moment_added_to_the_cell_muB": 0.0, "atoms": ["Bi 0.00 0.00 0.00", "Al -1.36 0.82 2.11", "Al -0.05 -2.69 0.15", "Al 2.56 0.77 0.52", "Al -1.42 0.79 -2.20", "As 3.58 -0.14 -1.54", "As -1.48 3.23 1.65", "As -0.03 -0.04 -4.02", "As 1.13 -3.43 -1.85", "As -0.03 -0.04 4.10", "As -3.65 -0.11 1.96", "As -2.41 -3.43 0.06", "As 1.13 -3.43 2.22", "As -3.69 -0.14 -2.10", "Al 2.33 0.74 -3.50", "Al 0.56 4.20 0.56", "As 2.74 3.17 0.94", "As -1.68 3.19 -2.45", "As 3.56 -0.15 2.57"]}, "in_the_perfect_crystal": {"nearest_atoms": "4 Al at 2.65 Å", "ang_off_its_site": 0.0, "host_atoms_that_moved_over_0.3_bonds": 0, "Lowdin_charge_e": -0.09, "moment_added_to_the_cell_muB": 0.0, "relaxation_volume_from_the_cell's_pressure_ang3": 15.5, "atoms": ["Bi 0.00 0.00 0.00", "Al -1.25 0.89 2.16", "Al -1.25 0.89 -2.16", "Al 0.00 -2.65 0.00", "Al 2.50 0.89 0.00", "As 0.00 0.00 4.06", "As 0.00 0.00 -4.06", "As 3.53 0.00 2.04", "As 1.18 -3.33 2.04", "As 3.53 0.00 -2.04", "As 1.18 -3.33 -2.04", "As -2.36 -3.33 0.00", "As 2.35 3.33 0.00", "As -3.53 0.00 2.03", "As -3.53 0.00 -2.03", "As -1.18 3.33 2.03", "As -1.18 3.33 -2.03"]}}, "run_times": ["r²SCAN relaxation of the host alone in the dipole's cell, with a search for lower electronic states, in our DFT code (576 atoms): 28 s on one H100.", "a search of a defect's sites and shapes, with the learned potential PET-MAD, 2 runs (576 atoms): 142 to 164 s each on 16 vCPUs (Intel Xeon).", "r²SCAN relaxation of the defect in the dipole's cell, with a search for lower electronic states, in our DFT code, 23 runs (576 atoms): 28 to 141 s each on one H100.", "relaxations with a learned potential, and not DFT, 8 runs (576 atoms): 6 to 11 s each on one shared H100.", "r²SCAN relaxation of the host after the guest has left, in the dipole's cell, with a search for lower electronic states, in our DFT code, 4 runs (576 atoms): 35 to 45 s each on one H100.", "HSE06 single point of the defect in the dipole's cell, with a search for lower electronic states, in our DFT code, 4 runs (576 atoms): 48 to 50 s each on one H100.", "HSE06 single point of the host alone in the dipole's cell, with a search for lower electronic states, in our DFT code (576 atoms): 48 s on one H100.", "r²SCAN relaxation of carriers that the clean core traps, in the dipole's cell, with a search for lower electronic states, in our DFT code, 2 runs (576 atoms): 27 to 141 s each on one H100.", "HSE06 single point of carriers that the clean core traps, in the dipole's cell, with a search for lower electronic states, in our DFT code (576 atoms): 49 s on one H100.", "dielectric-dependent r²SCAN hybrid single point of the defect in the dipole's cell, with a search for lower electronic states, in our DFT code (576 atoms): 67 s on one H100.", "dielectric-dependent r²SCAN hybrid single point of the host alone in the dipole's cell, with a search for lower electronic states, in our DFT code (576 atoms): 67 s on one H100.", "r²SCAN relaxation of the host alone in the perfect supercell, with a search for lower electronic states, in our DFT code (576 atoms): 24 s on one H100.", "r²SCAN relaxation of the defect in the perfect supercell, with a search for lower electronic states, in our DFT code, 3 runs (576 atoms): 27 to 48 s each on one H100.", "HSE06 single point of the defect in the perfect supercell, with a search for lower electronic states, in our DFT code (576 atoms): 51 s on one H100.", "HSE06 single point of the host alone in the perfect supercell, with a search for lower electronic states, in our DFT code (576 atoms): 50 s on one H100.", "dielectric-dependent r²SCAN hybrid single point of the defect in the perfect supercell, with a search for lower electronic states, in our DFT code (576 atoms): 72 s on one H100.", "dielectric-dependent r²SCAN hybrid single point of the host alone in the perfect supercell, with a search for lower electronic states, in our DFT code (576 atoms): 72 s on one H100."]}